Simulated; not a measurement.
{"formula": "Na3Ag2SbO6", "space_group": "C2/m", "property": "effective masses", "method": {"name": "r²SCAN without spin–orbit coupling or phonons, as the bare bands' conductivity masses, averaged over each edge's carriers at 300 K", "program": "The DFT code and BoltzTraP2 26.3.1"}, "notes": ["A carrier's mass is the harmonic mean over directions.", "The distance to the next band is the least at one k-point, among the states within 0.1 eV of the edge.", "The masses are averaged over magnetic domains.", "The moments are held in their order, which a real crystal may have lost at 300 K. Another order, even of nearly the same energy, can halve or double a heavy mass.", "Values are capped at 50 mₑ. A heavier mass is only rough, and the interpolation's noise can make it far too light.", "The remaining notes are on the crystal's structure and ground state.", "r²SCAN can choose the wrong magnetic order, or give one to a crystal that really has none."], "caution": "Some of these results are doubtful; see the notes after them.", "values": {"electron_mass_mₑ": 11, "electron_masses_by_direction_mₑ": {"along b": 6.3, "along a": 10, "normal to the ab plane": "over 50"}, "electron_density_of_states_mass_mₑ": 15, "effective_density_of_conduction_states_at_300_K_per_cm3": 1.5e+21, "distance_to_the_next_conduction_band_of_its_spin_eV": 0.05, "hole_mass_mₑ": 6.3, "hole_masses_by_direction_mₑ": {"at 2° from a": 4.0, "along b": 4.8, "at 2° from the normal to the ab plane": 48}, "hole_density_of_states_mass_mₑ": 9.4, "effective_density_of_valence_states_at_300_K_per_cm3": 7.3e+20, "distance_to_the_next_valence_band_of_its_spin_eV": 0.0}, "structure": {"cell": {"a": 6.009, "b": 9.433, "c": 5.876, "beta": 115.05}, "sites": [["Na", "2a", 0, 0, 0], ["Na", "4g", 0, 0.3256, 0], ["Ag", "4h", 0, 0.1691, 0.5], ["Sb", "2d", 0, 0.5, 0.5], ["O", "4i", 0.2726, 0, 0.6833], ["O", "8j", 0.2009, 0.3493, 0.7336]], "relaxed_in": "r²SCAN", "starting_structure": "a calculated one, made by putting other elements into a structure from the Materials Project or the Crystallography Open Database and relaxing it with the learned potential PET-OMat"}, "ground_state": {"method": "r²SCAN", "program": "dft", "energy_above_hull_meV_per_atom": 35, "magnetic_order": "antiferromagnetic"}, "notes_on_the_results": {"notes": ["Electrons: 6.28 mₑ along b, 10.5 along a and 140 normal to the ab plane, with a harmonic mean of 11.5. Their density-of-states mass, with all bands and valleys, is 15.1 mₑ. At the edge's own wavevector, the next band of its spin lies 0.13 eV higher. Among the states within 0.1 eV of the edge, that vertical distance falls to about 0.05 eV.", "The gap of these bands, 0.75 eV, is well under HSE06's, 1.97, so their edges may be other states than the real ones, or have other shapes.", "The magnetic cell is twice as large as the crystal's primitive cell. That folds the bands, so the next band can be the same one, brought from another wavevector.", "The remaining notes are on the crystal's structure and ground state.", "Without a U, the gap in r²SCAN of a compound with moments on an open d shell can be several times too narrow."], "on_the_method": {"known_error": "We have no test on magnets or on bands as narrow as its electrons' and holes', whose masses depend strongly on the functional, and whose real carriers often hop as small polarons."}}, "run_times": {"this_property": ["r²SCAN single point with band energies, 6 runs (24 atoms, 147 k-points, spin-polarised): from 22 s (bands at 1 k-point) to 73 s (bands at 320 k-points) on 16 vCPUs (Intel Xeon), summing to 5.6 min.", "BoltzTraP2, band interpolation and Boltzmann transport (24 atoms, 12 bands, 596 irreducible k-points): 10 s on 4 vCPUs (Intel Xeon).", "Together these used 90 vCPU-minutes."]}}